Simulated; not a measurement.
{"formula": "AuZn", "space_group": "P2/m", "property": "Bader charges", "method": {"name": "r²SCAN, with Bader's analysis of the density", "program": "our DFT code", "known_error": "In our tests on over 100 crystals, our DFT code's and VASP's mean charges of an element differed by 0.01 e in the median, and by about 0.3 e at most, in perchlorates, where our DFT code's match a calculation with all the electrons."}, "notes": ["A Bader charge is not an oxidation state: in a salt it's usually smaller, and in an alloy it also counts how the atoms share the space.", "Our own script averages the atoms' charges, and gives any maximum of the density on a bond between two like atoms of a non-metal or metalloid to those atoms.", "Electrons between the atoms, as in an electride, count as an atom's unless the density has a maximum there.", "The values leave out spin–orbit coupling.", "The remaining notes are on the crystal's structure and ground state.", "A real form can lie above another if it is made at high pressure or temperature. DFT can also misrank two forms, as r²SCAN puts rutile above anatase, and hcp Co above bcc."], "values": {"mean_charges_e": {"Au": -0.62, "Zn": 0.62}, "mean_basin_volumes_Å3": {"Au": 19.9, "Zn": 11.3}}, "structure": {"cell": {"a": 4.477, "b": 3.128, "c": 7.069, "beta": 108.84}, "sites": [["Au", "1a", 0, 0, 0], ["Au", "2m", 0.3155, 0, 0.6678], ["Zn", "1e", 0.5, 0.5, 0], ["Zn", "2n", 0.1864, 0.5, 0.3343]], "relaxed_in": "r²SCAN", "starting_structure": "a calculated one from the Open Quantum Materials Database"}, "ground_state": {"method": "r²SCAN", "program": "our DFT code", "energy_above_hull_meV_per_atom": 10, "magnetic_order": "none"}, "notes_on_the_results": {"notes": ["The remaining notes are on the crystal's structure and ground state.", "The crystal lies 10 meV per atom above another structure of this formula, one built by analogy with a form of AuBe, in space group P2_13."]}, "run_times": {"this_property": ["Our DFT code, r²SCAN single point with Bader charges (6 atoms, 968 k-points): 48 s on 4 vCPUs (Intel Xeon)."]}}